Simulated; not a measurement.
{"formula": "Pd5In2Sb", "space_group": "I4/mmm", "property": "optical response and colour of a metal", "method": {"name": "r²SCAN", "program": "dft", "known_error": "In our tests on 21 metals, its reflectance near 633 nm missed the measured one by 4 percentage points in the median, but by 19 to 28 in copper, TiN and AuAl₂, and in an earlier test by 38 in VN."}, "notes": ["The spectrum is that of independent particles, without local fields or spin–orbit coupling. The free electrons' damping isn't calculated, but taken as 0.1 eV. The transitions between bands are smeared by 0.1 eV, and their lifetimes, which would smooth peaks and dips, are left out.", "A reflectance is a flat surface's at normal incidence, and the colour is that of its mirror reflection in daylight. They and ε are means over polarisations. The film is free-standing and has that mean ε, and the sunlight is AM1.5G. The sphere is far smaller than the wavelength, and a value for a range is a mean over photon energy.", "The lowest plasmon is taken as the first energy at which ε₁ rises through zero with an ε₂ under 2, or under 5 if that zero is sharp. The strongest peak of energy loss can lie far higher. Over 8 eV ε₁ often grazes zero, so the plasmon can be many eV wide, and another zero could have counted. Its energy hasn't been tested against measurement."], "structure": {"cell": {"a": 4.655, "c": 12.55}, "sites": [["Pd", "2a", 0, 0, 0], ["Pd", "8g", 0, 0.5, 0.124], ["In", "4e", 0, 0, 0.2392], ["Sb", "2b", 0, 0, 0.5]], "relaxed_in": "r²SCAN", "starting_structure": "a calculated one from the Alexandria database"}, "values": {"unscreened_plasma_energy_of_free_electrons_eV": 5.6, "least_unscreened_plasma_energy_over_polarisations_eV": 4.65, "polarisation_of_plasmon_and_onset": "across c", "lowest_plasmon_eV": 12.06, "interband_onset_eV": null, "reflectance_percent": {"450 nm": 45, "550 nm": 52, "633 nm": 58, "650 nm": 60}, "permittivity_at_633_nm": {"ε1": -6.1, "ε2": 12}, "interband_ε2": {"0.5 eV": 56, "0.75 eV": 41, "1 eV": 30, "1.25 eV": 26, "1.5 eV": 17, "2 eV": 11, "3 eV": 9.0, "5 eV": 7.2}, "plasmonic_quality_−ε1/ε2_at_633_nm": 0.51, "colour_CIELAB": {"L*": 78, "a*": 1, "b*": 8, "C*": 8}, "sunlight_absorbed_by_an_opaque_piece_percent": 36, "daylight_through_a_10_nm_film_percent": 36, "width_of_hyperbolic_range_eV": 0.0, "absorption_of_a_small_sphere_in_water_um2_per_um3": {"400 to 700 nm": 24, "700 to 1350 nm": 5.2}, "mean_interband_ε2_from_800_to_2500_nm": 33}, "ground_state": {"method": "r²SCAN", "program": "dft", "energy_above_hull_meV_per_atom": 83, "magnetic_order": "none"}, "notes_on_the_results": {"notes": ["The free electrons' plasma energy is 5.60 eV (6.0 across c and 4.6 along c). The plasmon is given for light polarised across c, where the crystal conducts best. That polarisation's ε₁ first rises through zero at 3.04 eV, but with an ε₂ of 8.7 that is too damped to count as a plasmon. The lowest zero that is sharp, or has little loss, is the plasmon at 12.06 eV.", "For light polarised across c, the ε₂ of the transitions between bands is already over 1 at 0.3 eV, the lowest energy that is looked at, so no onset is given. A clear window, in which it stays under 1 just above the plasmon, is looked for only where the plasmon lies under 5 eV.", "At 633 nm, depending on the polarisation, it reflects 56% across c and 61% along c, a contrast of 5 points.", "The absorption of a small sphere of it in water has no strong, clear peak between 0.5 and 5 eV, but rises to 52 μm² per μm³ by 5 eV. The sphere's plasmon needs ε₁ near −3.5 and a small ε₂.", "From 3.04 eV to 4.09 eV, ε₁ is negative for one polarisation and positive for another, and that is the widest of several such stretches. But to count as hyperbolic it has to be larger in size than ε₂ in both, and no such range is 0.05 eV wide. Within that stretch it comes nearest at 3.87 eV, where ε is 0.88 + 8.4i across c and −0.71 + 7.0i along c."]}, "run_times": {"this_property": ["r²SCAN single point with independent-particle optics (8 atoms, 512 k-points, 134 bands, k·p interpolation between the k-points): 63 s on 4 vCPUs (AMD EPYC)."]}}